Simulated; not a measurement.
{"formula": "Ni9PdAl2", "space_group": "P4/mmm", "property": "electric field gradients and quadrupole couplings", "method": {"name": "r²SCAN", "program": "our DFT code", "known_error": "In our tests on 74 crystals, none a known magnet or with a U, 83 quadrupole couplings lay typically 10% from the measured ones, but small ones can be far off, and in four salts with nearly degenerate d orbitals Fe's Mössbauer splittings were mostly 1.6 to 3 times too large."}, "notes": ["The gradients are for atoms at rest. Vzz is the tensor's principal value of largest size. A coupling is the size of eQVzz/h, for the isotope's tabulated quadrupole moment Q (Stone, IAEA, INDC(NDS)-0833, 2021). A site's number counts its element's sites in the structure's order.", "The gradient at Pd is what is left of large parts that cancel. In our repeats of gradients over 0.3 × 10²¹ V/m² that passed our other checks, our DFT code's and VASP's sizes differed by over a quarter at 3 of 36 sites of Pd and 12 of 55 of Pt.", "The gradient at Ni1, Ni2, Ni3 and Ni4 is less sure than the known error says. In our repeats of gradients over 0.3 × 10²¹ V/m² that passed our other checks, our DFT code's and VASP's sizes differed by over a quarter at 17 of 48 sites of Ni and 12 of 44 of Ir, against 4% of all others.", "The gradients are those of the magnetic state, whose order, uneven filling of the orbitals or slight distortion can give a site a gradient or an asymmetry that the structure's symmetry forbids. Where it makes a site's atoms differ, the largest is given. An NQR line leaves out the hyperfine field of that order, which would split it.", "The remaining notes are on the crystal's structure and ground state.", "r²SCAN can give a metal moments that are too large, or that the real one lacks, and can choose the wrong order."], "caution": "Some of these results are doubtful; see the notes after them.", "structure": {"cell": {"a": 3.559, "c": 10.64}, "sites": [["Ni", "1a", 0, 0, 0], ["Ni", "2e", 0, 0.5, 0.5], ["Ni", "2g", 0, 0, 0.3357], ["Ni", "4i", 0, 0.5, 0.1727], ["Pd", "1c", 0.5, 0.5, 0], ["Al", "2h", 0.5, 0.5, 0.3363]], "relaxed_in": "r²SCAN", "starting_structure": "a calculated one from the Materials Project"}, "values": {"sites": {"Ni1": {"Vzz_1e21_V_per_m2": 0.88, "asymmetry": 0.0, "isotope": "61Ni", "quadrupole_coupling_size_MHz": 3.44, "highest_NQR_line_MHz": 1.72}, "Ni2": {"Vzz_1e21_V_per_m2": -1.77, "asymmetry": 0.07, "isotope": "61Ni", "quadrupole_coupling_size_MHz": 6.93, "highest_NQR_line_MHz": 3.47}, "Ni3": {"Vzz_1e21_V_per_m2": -1.06, "asymmetry": 0.0, "isotope": "61Ni", "quadrupole_coupling_size_MHz": 4.17, "highest_NQR_line_MHz": 2.08}, "Ni4": {"Vzz_1e21_V_per_m2": 1.09, "asymmetry": 0.98, "isotope": "61Ni", "quadrupole_coupling_size_MHz": 4.27, "highest_NQR_line_MHz": 2.45}, "Pd": {"Vzz_1e21_V_per_m2": -1.46, "asymmetry": 0.0, "isotope": "105Pd", "quadrupole_coupling_size_MHz": 23.2, "highest_NQR_line_MHz": 6.97}, "Al": {"Vzz_1e21_V_per_m2": -0.14, "asymmetry": 0.0, "Vzz_axis": "along c", "isotope": "27Al", "quadrupole_coupling_size_MHz": 0.503, "highest_NQR_line_MHz": 0.151}}}, "ground_state": {"method": "r²SCAN", "program": "our DFT code", "energy_above_hull_meV_per_atom": 64, "magnetic_order": "ferromagnetic"}, "notes_on_the_results": {"notes": ["At Al, a coarser mesh of k-points changes the gradient by 6%.", "By Löwdin's projections, Al's p orbital along the axis of Vzz holds 0.88 electrons, and the two across it 0.86 each on average. These counts move charge from anions to cations, so they compare only between sites with like neighbours, and to about 0.03 electron. In our tests an imbalance of under 0.2 electron followed the gradient poorly.", "At Ni1, Ni2, Ni3, Ni4 and Pd, a coarser mesh of k-points may change the gradient by up to a quarter, or by 0.04 × 10²¹ V/m² where it is small.", "Where the asymmetry is near 1, Vzz's sign and axis say little."]}, "run_times": {"this_property": ["Our DFT code, r²SCAN single point with electric field gradients, 2 runs (12 atoms, spin-polarised): 36 s (726 k-points) and 60 s (1,296 k-points) on 16 vCPUs (AMD EPYC).", "Our DFT code, r²SCAN single point (12 atoms, 726 k-points, spin-polarised): 37 s on 16 vCPUs (AMD EPYC).", "Together these used 35 vCPU-minutes."]}}